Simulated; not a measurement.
{"formula": "NaLuPd6O8", "space_group": "Pm-3", "property": "Bader charges", "method": {"name": "r²SCAN, with Bader's analysis of the density", "program": "our DFT code", "known_error": "In our tests on over 100 crystals, our DFT code's and VASP's mean charges of an element differed by 0.01 e in the median, and by about 0.3 e at most, in perchlorates, where our DFT code's match a calculation with all the electrons."}, "notes": ["A Bader charge is not an oxidation state: in a salt it's usually smaller, and in an alloy it also counts how the atoms share the space.", "Our own script averages the atoms' charges, and gives any maximum of the density on a bond between two like atoms of a non-metal or metalloid to those atoms.", "Electrons between the atoms, as in an electride, count as an atom's unless the density has a maximum there."], "caution": "The crystal's structure or ground state is in some doubt; see the notes after the results.", "values": {"mean_charges_e": {"Na": 0.89, "Lu": 2.21, "Pd": 0.84, "O": -1.02}, "mean_basin_volumes_Å3": {"Na": 8.0, "Lu": 11.3, "Pd": 14.5, "O": 10.4}}, "structure": {"cell": {"a": 5.743}, "sites": [["Na", "1a", 0, 0, 0], ["Lu", "1b", 0.5, 0.5, 0.5], ["Pd", "6f", 0.2501, 0, 0.5], ["O", "8i", 0.2615, 0.2615, 0.2615]], "relaxed_in": "r²SCAN", "starting_structure": "a calculated one from the Materials Project"}, "ground_state": {"method": "r²SCAN", "program": "our DFT code", "energy_above_hull_meV_per_atom": 0, "magnetic_order": "none"}, "notes_on_the_results": {"notes": ["The remaining notes are on the crystal's structure and ground state.", "The ground state's bands, in r²SCAN, touch or overlap only slightly, and that functional can close a real gap."]}, "run_times": {"this_property": ["Our DFT code, r²SCAN single point with Bader charges (16 atoms, 432 k-points): 22 s on 4 vCPUs (AMD EPYC)."]}}